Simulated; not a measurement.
{"formula": "FePt5Cu4", "space_group": "P4/mmm", "property": "altermagnetism and spin splitting", "method": {"name": "r²SCAN", "program": "dft", "known_error": "Its classing of a given order agreed with a second analysis for all 137 antiferromagnets in our tests, so it is as sure as the calculated order and structure."}, "notes": ["The values leave out spin–orbit coupling.", "The remaining notes are on the crystal's structure and ground state.", "r²SCAN puts the magnetic metals Cr, Fe and Co too low in energy beside many of their compounds, so one that has been made can seem unstable, most of all where that element is among its competing phases.", "r²SCAN can give a metal moments that are too large, or that the real one lacks, and can choose the wrong order."], "structure": {"cell": {"a": 2.758, "c": 17.82}, "sites": [["Fe", "1a", 0, 0, 0], ["Pt", "1d", 0.5, 0.5, 0.5], ["Pt", "2h", 0.5, 0.5, 0.1005], ["Pt", "2h", 0.5, 0.5, 0.301], ["Cu", "2g", 0, 0, 0.2023], ["Cu", "2g", 0, 0, 0.4006]], "relaxed_in": "r²SCAN", "starting_structure": "a calculated one from the Alexandria database"}, "values": {"is_altermagnet": false, "largest_spin_moment_within_a_sphere_μB": 3.35}, "ground_state": {"method": "r²SCAN", "program": "dft", "energy_above_hull_meV_per_atom": 31, "magnetic_order": "antiferromagnetic"}, "notes_on_the_results": {"notes": ["In the calculated order, spins are parallel out to 17.66 Å, and opposed in all of the Fe–Fe pairs at 17.82 Å and in all at 18.03 Å. The real crystal's pattern can be another.", "It isn't an altermagnet, since a translation takes one spin's atoms to the other's, which makes the two spins' bands the same at every k-point. None of the orders that were searched is one."]}}